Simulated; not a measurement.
{"step": "CH2C* → CHC* + H*", "covered_by": "O*, 8 in the cell, or 7.8 a nm²", "face": "Ir(111)", "about": "Part of a network of reactions for the thermal atomic layer deposition of Ir on itself. The slab was cut from the crystal at rev-vdW-DF2's lattice (a = 3.859 Å), and is 11.1 Å thick, with its lowest 67% of atoms held. In rev-vdW-DF2's tests of this slab with Cl, CO and an adatom, a finer k-mesh than the energies' moved an energy of adsorption by up to 0.02 eV (1.0%), a wider cell (where the site was the same) by 0.05 eV (2.3%), and more held layers by 0.06 eV (2.9%), where the percentages are of those energies' mean size.", "method": "Plane-wave PAW DFT in our DFT code. rev-vdW-DF2 made the structures and vibrations, from starts that learned potentials proposed, and r²SCAN+rVV10, optB88-vdW and RPBE are single points on those structures. optB88-vdW is close kin to rev-vdW-DF2, so their agreement shows little. RPBE has no dispersion, so it binds large fragments too weakly, to the slab and to each other. A star marks what is adsorbed. Energies are electronic, with no zero-point energy unless they say so. PET-MAD ran with D3 dispersion. The slab is Ir96, with its lowest 64 atoms held, in a cell of 1.03 nm² by 27.5 Å, with a dipole correction. Its k-mesh is 2×2 shifted for structures and 3×3 shifted for energies, which are extrapolated from a Gaussian smearing of 0.2 eV. Each energy had a search for lower electronic states. rev-vdW-DF2's also tested for a magnet, and the other methods have spin only where it found one. In a bond or a structure the slab's atoms are marked (s) and the layer's (l), and z is from the slab's highest atom under the layer alone. Atoms count as bonded within 1.22 times the sum of their covalent radii plus 0.1 Å, and hollows of different stacking aren't told apart. Wavenumbers are with the slab held still, so by the reduced mass the stretch of a bond to one of its atoms is too low, by up to about half where that atom is much the lighter. The layer is held still too, so the stretch of a heavy atom's bond to one of its light atoms can be several times too low. The layer's copies are spectators, and whatever the equation names is added to them. Every structure has that same count, which stay whole on the slab but are arranged anew, and its energy is taken against the layer alone, as its own search arranged it, which needn't be the lowest way. What is added can squeeze the spectators into the rest of a small cell, which can cost more than on a wide face at this coverage. Only a metal atom that is added, bare or in a complex, may bond to spectators, and not if one of its ligands is their like. Any other bond to one counts as another species, and so as another step. Whether such a layer would form, or last at a process's temperature, isn't tested here. Each reactant and product is at its lowest found, in a cell of its own with the whole layer.", "the_layer_alone_in_rev-vdW-DF2": {"copies_by_their_bonds": {"O to 3 Ir": 8}}, "search": "The learned potential PET-MAD began 18 scans and 40 guesses with the bonds half made, tried tops in 112 further arrangements of the spectators, and refined the lowest. DFT tried 3 of its lowest paths, and a lower one may exist. Moves between sites, of the spectators too, are taken to be faster than the step.", "known_errors": ["Against 15 barriers of small molecules on Ru, Rh, Ir and NiAl, derived from measurements (three are those of functionals that match molecular beams, one of them RPBE), the mean absolute error was 0.41 eV (46% of the mean size) in rev-vdW-DF2, 0.50 (55%) in r²SCAN+rVV10, 0.35 (39%) in optB88-vdW and 0.16 (18%) in RPBE. On average rev-vdW-DF2 put the 7 from the gas 0.56 eV (77%) too low, the 5 splittings on the surface 0.29 eV (31%) too low and the 3 recombinations 0.28 eV (22%) too high. In rev-vdW-DF2, 29 differences between them of over 0.2 eV (0.87 on average) were 58% off, and 86% had the right sign. So rev-vdW-DF2 missed our pass mark (0.2 eV and 25%, with differences under 50% off and 85% right in sign). RPBE met it. Trends between faces are barely tested. No measured case had a halogen, a precursor or a large ligand, or was on Mo or a silicide.", "That check is of clean faces. Among spectators only two values were checked, water's binding among O on Ru and CO's barrier to burning among O on Rh (with 0.44 of a layer, against the measured 0.5), and the mean absolute error was 0.18 eV (20% of the mean size) in rev-vdW-DF2, 0.33 (37%) in r²SCAN+rVV10, 0.18 (21%) in optB88-vdW and 0.27 (30%) in RPBE. These are too few for a pass.", "A lower arrangement may exist. A fragment that is no step's reactant has seldom had such a start.", "Of 161 random states and tops on covered faces, a search twice as long from another seed found one lower by over 0.1 eV for 29 (18%), by 1.12 eV at most, and only a higher one for 25. It found one for 1 of the 2 that had none.", "In 14 random cases with no spin in the narrower cells, VASP's r²SCAN+rVV10 gave the saddles' heights over their two ends within 0.008 eV of this program's on average (1.0% of their mean size), and 0.04 eV at worst."], "outcome": "The top is a saddle that was converged on DFT's forces, with a negative curvature along its mode. DFT relaxations from its two sides gave the structures before and after it. Those could stop at 0.05 eV/Å, so either may be a shelf and no true minimum.", "top_above_the_reactants_eV": {"covered": {"rev-vdW-DF2": 1.89, "r²SCAN+rVV10": 1.91, "optB88-vdW": 1.97, "RPBE": 1.98, "range": "0.09 eV, 5% of their mean size (0.08 eV without RPBE)"}, "clean": {"rev-vdW-DF2": 1.44, "r²SCAN+rVV10": 1.46, "optB88-vdW": 1.5, "RPBE": 1.55}}, "top_above_the_products_eV": {"covered": {"rev-vdW-DF2": 0.62, "r²SCAN+rVV10": 0.7, "optB88-vdW": 0.62, "RPBE": 0.61, "range": "0.09 eV, 14% of their mean size (0.08 eV without RPBE)"}, "clean": {"rev-vdW-DF2": 0.78, "r²SCAN+rVV10": 0.89, "optB88-vdW": 0.78, "RPBE": 0.8}}, "reaction_energy_eV": {"covered": {"rev-vdW-DF2": 1.27, "r²SCAN+rVV10": 1.21, "optB88-vdW": 1.35, "RPBE": 1.37, "range": "0.16 eV, 12% of their mean size (0.14 eV without RPBE)", "signs": "agree"}, "clean": {"rev-vdW-DF2": 0.66, "r²SCAN+rVV10": 0.58, "optB88-vdW": 0.72, "RPBE": 0.75}}, "rise_of_the_top_from_the_clean_face_eV": {"rev-vdW-DF2": 1.51, "r²SCAN+rVV10": 1.48, "optB88-vdW": 1.55, "RPBE": 1.57, "range": "0.09 eV, 6% of their mean size (0.07 eV without RPBE)", "signs": "agree"}, "rates": {"about": "By transition-state theory, at kT/h over the highest in free energy of the top and the two sides, with no tunnelling, diffusion or count of equivalent paths. Where two fragments meet, a constant is per site, and is to be multiplied by both coverages. The adsorbate's atoms vibrate harmonically on a rigid slab, with imaginary modes and those under 50 cm⁻¹ raised to that, which understates the entropy of what is loosely bound. They leave out the layer's own vibrations and the entropy of its arrangements.", "°C": [200, 300, 400], "forward": {"rev-vdW-DF2_zero_point_change_to_the_top_eV": -0.17, "rev-vdW-DF2_prefactor_over_the_top_at_300_°C_per_s": "2.4e+13", "log10_rate_constant_per_s": {"rev-vdW-DF2": [-5.0, -1.7, 0.6], "r²SCAN+rVV10": [-5.2, -1.9, 0.5], "optB88-vdW": [-5.9, -2.4, 0.0], "RPBE": [-5.9, -2.5, -0.1], "range": [0.9, 0.8, 0.7], "range_without_RPBE": [0.9, 0.7, 0.6]}}, "backward": {"rev-vdW-DF2_zero_point_change_to_the_top_eV": -0.03, "rev-vdW-DF2_prefactor_over_the_top_at_300_°C_per_s": "7.7e+12", "log10_rate_constant_per_s": {"rev-vdW-DF2": [6.6, 7.7, 8.5], "r²SCAN+rVV10": [5.8, 7.0, 7.9], "optB88-vdW": [6.6, 7.7, 8.5], "RPBE": [6.7, 7.8, 8.6], "range": [0.9, 0.8, 0.7], "range_without_RPBE": [0.8, 0.7, 0.6]}}}, "in_rev-vdW-DF2": {"apart": {"CH2C*": "C to 3 Ir; C to 1 Ir", "CHC*": "C to 3 Ir; C to 2 Ir", "H*": "H to 1 Ir"}, "along_the_path": {"before": {"eV_against_the_top_on_the_structures_mesh": -1.89, "parting_C2–H4_Å": 1.09, "bonded": "C to 3 Ir; C to 1 Ir"}, "top": {"eV_against_the_top_on_the_structures_mesh": 0.0, "parting_C2–H4_Å": 1.4, "bonded": "C to 3 Ir; C to 2 Ir; H to 1 Ir"}, "after": {"eV_against_the_top_on_the_structures_mesh": -0.54, "parting_C2–H4_Å": 2.53, "bonded": "C to 3 Ir; C to 2 Ir; H to 1 Ir"}}, "at_the_top": {"bonds_to_the_slab_Å": {"C1–Ir(s)": [1.89, 2.12, 2.48], "C2–Ir(s)": [2.17, 2.28], "H4–Ir(s)": [1.7]}, "own_bonds_Å": {"C1–C2": 1.37, "C2–H3": 1.09, "C2–H4": 1.4}, "bader_charge_e": -0.25, "bader_charges_e": {"C1": -0.27, "C2": -0.2, "H3": 0.16, "H4": 0.06}, "work_function_eV": {"the_layer_alone": 6.22, "with_it": 5.72}, "wavenumbers_cm-1": "664i 173 194 270 464 547 638 787 1067 1360 1830 3101", "to_the_nearest_spectators_Å": ["H4–O(l) 3.24", "C2–O(l) 3.36", "C2–O(l) 3.43"], "structure_Å": "C1 0.00 0.00 1.36; C2 -1.27 0.33 1.76; H3 -1.66 0.85 2.64; H4 -2.18 -0.74 1.72; Ir(s) -1.93 -0.82 0.04; Ir(s) -0.52 1.52 -0.03; Ir(s) 0.90 -0.86 -0.07; O(l) -1.85 -3.93 1.27; O(l) -4.56 0.76 1.26; O(l) -3.15 3.15 1.27"}}, "run_times": ["a search for a fragment's layers with the learned potential PET-MAD (114 atoms): 1,346 s on 16 vCPUs (AMD EPYC).", "anneals by molecular dynamics, and relaxations with a learned potential, and not DFT (104 atoms): 141 s on one shared H100.", "relaxations with a learned potential, and not DFT (104 atoms): 1 s on one shared H100.", "rev-vdW-DF2 relaxation of a slab in our DFT code, 4 runs (104 atoms): 69 to 109 s each on 16 vCPUs (AMD EPYC).", "rev-vdW-DF2 single point on a slab in our DFT code, with a search for lower electronic states, 3 runs (104 to 108 atoms): 40 to 921 s each on 16 vCPUs (AMD EPYC, Intel Xeon).", "a search for a fragment's poses with the learned potential PET-MAD (100 atoms): 146 s on 16 vCPUs (AMD EPYC).", "a search for a step's saddles with the learned potential PET-MAD, 2 runs (100 to 108 atoms): 437 to 2,481 s each on 16 vCPUs (AMD EPYC, Intel Xeon).", "a search for a fragment's poses among spectators with the learned potential PET-MAD (108 atoms): 313 s on 16 vCPUs (AMD EPYC).", "rev-vdW-DF2 search for a saddle and its ends in our DFT code, with the learned potential PET-MAD choosing the steps (108 atoms): 1,433 s on 16 vCPUs (AMD EPYC).", "r²SCAN+rVV10 single point on a slab in our DFT code, with a search for lower electronic states, 2 runs (104 to 108 atoms): 213 to 540 s each on 16 vCPUs (AMD EPYC, Intel Xeon).", "optB88-vdW single point on a slab in our DFT code, with a search for lower electronic states, 2 runs (104 to 108 atoms): 60 to 98 s each on 16 vCPUs (AMD EPYC).", "RPBE single point on a slab in our DFT code, with a search for lower electronic states, 2 runs (104 to 108 atoms): 47 to 61 s each on 16 vCPUs (AMD EPYC).", "rev-vdW-DF2 force constants of an adsorbate by finite differences in our DFT code (108 atoms): 628 s on 16 vCPUs (AMD EPYC)."]}